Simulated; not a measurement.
{"material": "amorphous SiO₂/largely crystalline HfO₂ with an oxide layer of 75% U and 25% B", "family": "dipole layers between amorphous silica and largely crystalline hafnia", "design": {"dopant": "U", "codopant": "B", "share": 25}, "added_cations_1e14_per_cm2": {"B": 1.81, "U": 5.44}, "method": "Learned potentials made this structure. NEP89 quenched the two films, and PET-MAD relaxed them, and then, with every mass set to 25 u, melted the middle of the stack at 5000 K, held it at 3200 K for 4.5 ps, cooled it to 1400 K in 9 ps and then to 100 K, and relaxed it. r²SCAN at 500 eV (PAW, Γ point, dipole correction) then relaxed it for up to 12 steps, towards 0.12 eV/Å. Atoms tagged 0 stayed where the potentials put them, and those tagged 2 moved as one body. The undoped stacks' and crystalline oxides' values were calculated beforehand in the DFT code, with the same PAW files. A threshold shift is the vacuum step of a blank, which is the same stack with a layer of HfO₂, less this stack's.", "check_against_measurements": "This method missed its check: for six elements, differences between mean shifts were 0.32 V off, where 0.25 was allowed and predicting no change gives 0.44. That supports a large change's direction, and not its size. The other quantities are unchecked. No measured shift was compared for B. No measured shift was compared for U.", "limits": "There is no silicon channel, gate metal or fixed charge, and the layer was put at the interface by hand. The potentials have no explicit long-range electrostatics. PET-MAD's energies favour large dipoles more than r²SCAN's do, so it probably exaggerates differences between layers. The slab's free faces can set its gap. The melt's height is fixed by an assumed volume for each oxide, which the added thickness mostly repeats.", "note": "This is one small glass. Its step scatters from glass to glass by 0.6 to 1.2 V, depending on the layer, so only the mean of many is a prediction. A state's shares are as the DFT code divides it among the atoms, and another division would give other shares.", "zero_of_the_shifts": "The blank only adds HfO₂ to HfO₂, which should shift nothing, yet its vacuum step lies 0.26 ± 0.05 V from that of the stack with no layer, for an unknown cause. So the zero of these shifts is unsure by about that much, and those from the blank were mostly more negative than the measured ones.", "threshold_shift_of_all_cells_V": {"mean": -0.336, "standard_error": 0.064, "cells": 117, "mean_from_the_stack_with_no_layer": -0.076}, "r2SCAN": {"vacuum_step_hafnia_less_silica_eV": -1.196, "slab_gap_eV": 1.457, "highest_filled_state_shares": {"O": 0.75, "Si": 0.0, "Hf": 0.02, "U": 0.22, "B": 0.0}, "lowest_empty_state_shares": {"O": 0.08, "Si": 0.0, "Hf": 0.0, "U": 0.92, "B": 0.0}, "threshold_shift_V": -0.807, "largest_force_left_eV_per_angstrom": 0.616, "dopants": {"B": {"effective_coordination_number": 2.97, "oxygen_bond_angstrom": 1.365, "share_of_its_oxygens_on_Si": 0.83, "share_of_its_oxygens_on_Hf": 0.33}, "U": {"effective_coordination_number": 4.54, "oxygen_bond_angstrom": 2.023, "share_of_its_oxygens_on_Si": 0.21, "share_of_its_oxygens_on_Hf": 0.46}}, "Si_O_Si_bridges": 42, "oxygens_on_one_Si": 12, "O_O_bonds": 0}, "structure_from_the_learned_potentials": {"cell_angstrom": [10.5, 10.5, 31.0], "elements": "O O Si O Si Si Si O O O O Si O O O O O O O Si O Si O Si O Si Si O O Si O Si O O O O O Si O O Si O Si Si O O Si O O O O Si Si O O O Si O Si O O O O O O O O Si O Si Si O Hf O O Hf O Hf O O Hf O Hf O O O O O Hf Hf O O Hf O O O O Hf O O Hf O O O O O O O Hf Hf O O O O Hf O Hf O Hf Hf O O Hf Hf Hf O O Hf O O Hf O Hf O O O O Hf O Hf O O O O U U O O O O U O O O O O O O O U U O O O O O U O O O O B B", "tags": "01110001101101101001010101101101101111000100010111111011000110001001110122111111122221211221121121211211112212212122222112221121222221112211212111111111111111111111111111111", "positions_angstrom": [[1.367, 3.552, 9.39], [5.765, 3.199, 15.598], [6.749, 5.028, 9.945], [5.352, 1.81, 13.438], [2.68, 0.043, 7.595], [1.785, 3.06, 7.894], [7.221, 2.867, 6.279], [5.286, 7.28, 13.321], [9.023, 9.636, 11.333], [1.906, 1.447, 7.827], [6.708, 8.391, 11.433], [5.45, 7.411, 11.703], [5.672, 4.278, 8.982], [9.253, 2.866, 12.503], [2.802, 9.422, 19.833], [3.459, 10.0, 8.941], [0.382, 1.858, 13.881], [0.466, 3.497, 6.969], [2.461, 7.602, 8.921], [1.78, 1.749, 13.11], [6.526, 1.433, 5.878], [8.057, 3.945, 12.244], [8.234, 2.994, 7.631], [7.458, 9.729, 10.981], [9.153, 5.465, 6.901], [5.68, 3.296, 13.989], [6.358, 0.55, 13.496], [6.089, 9.77, 7.112], [6.946, 0.424, 11.968], [5.51, 8.251, 14.669], [8.081, 5.749, 9.22], [10.353, 8.794, 11.079], [1.501, 2.15, 11.554], [5.876, 3.805, 6.492], [8.563, 5.476, 12.254], [10.096, 7.2, 11.014], [5.889, 6.037, 10.914], [1.535, 3.679, 10.964], [10.291, 7.312, 8.214], [7.688, 7.738, 7.69], [4.943, 3.433, 7.803], [2.262, 0.258, 13.531], [8.811, 6.591, 8.022], [9.366, 3.856, 6.749], [3.839, 0.305, 6.448], [4.064, 8.09, 11.047], [5.399, 0.698, 6.844], [2.897, 4.368, 11.529], [0.388, 4.705, 11.45], [6.326, 0.164, 17.488], [1.416, 4.536, 18.37], [10.075, 5.959, 12.038], [8.201, 1.83, 15.791], [5.242, 8.067, 8.902], [4.76, 4.439, 13.376], [8.392, 9.35, 22.02], [3.756, 8.474, 9.473], [8.5, 3.417, 5.36], [6.584, 8.789, 8.279], [7.454, 0.877, 14.697], [7.124, 3.762, 13.512], [1.533, 9.385, 7.299], [3.312, 3.668, 7.592], [7.314, 9.8, 9.328], [6.841, 7.896, 15.562], [0.505, 9.265, 9.692], [5.182, 1.82, 8.034], [1.27, 9.488, 13.749], [7.331, 3.777, 10.822], [3.194, 4.332, 13.135], [1.046, 8.33, 8.478], [0.876, 9.073, 12.265], [8.398, 9.589, 24.106], [4.9, 0.524, 25.633], [4.818, 2.51, 18.36], [6.616, 8.231, 21.504], [4.699, 8.136, 18.253], [6.657, 2.859, 21.445], [0.82, 2.185, 17.404], [5.097, 6.749, 21.18], [10.118, 2.73, 21.508], [10.145, 5.457, 23.825], [1.393, 4.338, 24.11], [3.148, 0.201, 23.822], [3.146, 5.448, 23.815], [2.149, 6.76, 16.871], [10.148, 0.206, 23.814], [10.134, 1.328, 19.977], [1.461, 5.412, 20.248], [6.648, 6.924, 25.207], [1.396, 0.523, 25.634], [1.47, 6.88, 21.784], [8.488, 0.188, 20.439], [1.393, 2.965, 25.584], [6.613, 4.337, 20.043], [1.433, 9.368, 21.997], [4.893, 2.966, 25.588], [8.399, 5.41, 20.055], [3.145, 2.922, 23.628], [4.589, 5.142, 17.84], [10.218, 3.864, 17.692], [8.395, 5.776, 25.64], [4.834, 9.172, 22.002], [6.754, 9.582, 20.039], [10.234, 6.486, 20.033], [1.273, 9.324, 17.178], [10.146, 8.179, 23.627], [6.647, 8.178, 23.623], [3.089, 8.13, 21.402], [10.147, 6.927, 25.212], [4.897, 5.775, 25.629], [4.886, 1.573, 20.952], [10.148, 2.93, 23.626], [8.414, 4.127, 21.916], [3.148, 6.921, 25.203], [3.147, 8.174, 23.619], [10.148, 1.673, 25.208], [6.649, 0.205, 23.816], [6.648, 1.671, 25.212], [3.225, 2.774, 21.481], [8.507, 8.762, 17.828], [8.398, 0.523, 25.634], [1.397, 9.588, 24.105], [3.147, 1.671, 25.212], [10.14, 7.881, 21.504], [4.922, 3.883, 22.067], [8.396, 8.218, 25.58], [1.283, 0.167, 20.407], [4.896, 8.216, 25.577], [8.399, 2.965, 25.582], [4.896, 4.333, 24.109], [6.648, 5.452, 23.818], [8.397, 4.34, 24.112], [1.328, 4.108, 21.86], [10.389, 9.853, 14.624], [1.44, 1.576, 21.841], [1.399, 8.217, 25.578], [4.898, 9.587, 24.106], [8.396, 1.567, 21.895], [7.686, 6.795, 17.1], [1.399, 5.776, 25.636], [2.781, 2.855, 13.669], [6.642, 2.926, 23.631], [9.885, 3.906, 19.833], [4.898, 5.728, 19.491], [2.778, 2.617, 17.792], [8.894, 5.408, 18.005], [6.906, 6.695, 19.008], [7.673, 2.954, 16.888], [4.228, 8.355, 15.65], [1.115, 6.389, 15.254], [2.504, 1.752, 19.601], [0.069, 6.431, 13.495], [5.654, 9.705, 13.936], [1.847, 8.263, 14.595], [2.495, 5.477, 13.987], [9.109, 2.82, 14.908], [2.929, 6.793, 19.743], [9.616, 7.369, 16.05], [3.111, 8.722, 17.482], [5.442, 0.678, 18.99], [3.283, 4.245, 20.11], [3.628, 0.3, 17.643], [7.189, 1.662, 19.724], [9.064, 0.822, 16.73], [8.215, 6.907, 21.457], [9.528, 9.366, 16.369], [6.858, 5.174, 16.336], [10.15, 9.352, 20.125], [3.064, 3.41, 16.218], [0.204, 4.764, 15.934], [9.734, 2.525, 13.732], [6.739, 3.856, 16.317]]}, "structure_after_r2SCAN": {"cell_angstrom": [10.5, 10.5, 31.0], "elements": "O O Si O Si Si Si O O O O Si O O O O O O O Si O Si O Si O Si Si O O Si O Si O O O O O Si O O Si O Si Si O O Si O O O O Si Si O O O Si O Si O O O O O O O O Si O Si Si O Hf O O Hf O Hf O O Hf O Hf O O O O O Hf Hf O O Hf O O O O Hf O O Hf O O O O O O O Hf Hf O O O O Hf O Hf O Hf Hf O O Hf Hf Hf O O Hf O O Hf O Hf O O O O Hf O Hf O O O O U U O O O O U O O O O O O O O U U O O O O O U O O O O B B", "tags": "01110001101101101001010101101101101111000100010111111011000110001001110122111111122221211221121121211211112212212122222112221121222221112211212111111111111111111111111111111", "positions_angstrom": [[1.367, 3.552, 9.39], [4.99, 3.466, 15.267], [6.746, 5.05, 9.944], [5.082, 1.903, 13.134], [2.68, 0.043, 7.595], [1.785, 3.06, 7.894], [7.221, 2.867, 6.279], [5.282, 7.31, 13.25], [9.003, 9.935, 11.295], [1.906, 1.447, 7.827], [6.761, 8.46, 11.462], [5.485, 7.474, 11.647], [5.672, 4.278, 8.982], [9.123, 3.239, 12.951], [2.206, 9.186, 19.41], [3.459, 10.0, 8.941], [0.311, 2.385, 14.298], [0.466, 3.497, 6.969], [2.461, 7.602, 8.921], [1.452, 2.062, 13.212], [6.526, 1.433, 5.878], [7.875, 4.166, 12.455], [8.234, 2.994, 7.631], [7.428, 9.831, 10.961], [9.153, 5.465, 6.901], [5.267, 3.413, 13.691], [6.13, 0.687, 13.319], [6.089, 9.77, 7.112], [6.791, 0.532, 11.838], [5.401, 8.357, 14.519], [8.081, 5.749, 9.22], [10.235, 8.944, 11.059], [0.96, 2.457, 11.711], [5.876, 3.805, 6.492], [8.301, 5.732, 12.509], [9.669, 7.431, 10.963], [5.897, 6.122, 10.835], [1.053, 3.886, 10.916], [10.291, 7.312, 8.214], [7.688, 7.738, 7.69], [4.943, 3.433, 7.803], [1.819, 0.52, 13.52], [8.811, 6.591, 8.022], [9.366, 3.856, 6.749], [3.839, 0.305, 6.448], [4.081, 8.152, 11.044], [5.399, 0.698, 6.844], [2.218, 4.812, 11.584], [-0.262, 4.844, 10.986], [5.772, 0.19, 17.206], [0.971, 4.732, 17.956], [9.742, 6.116, 11.876], [7.656, 1.894, 15.85], [5.242, 8.067, 8.902], [4.525, 4.525, 12.787], [7.916, 9.25, 21.669], [3.756, 8.474, 9.473], [8.5, 3.417, 5.36], [6.584, 8.789, 8.279], [7.164, 1.127, 14.518], [6.8, 3.861, 13.59], [1.533, 9.385, 7.299], [3.312, 3.668, 7.592], [7.314, 9.8, 9.328], [6.75, 8.081, 15.42], [0.505, 9.265, 9.692], [5.182, 1.82, 8.034], [0.888, 9.709, 13.736], [7.348, 3.898, 10.946], [2.933, 4.585, 13.02], [1.046, 8.33, 8.478], [0.757, 9.076, 12.274], [7.943, 9.493, 23.761], [4.445, 0.428, 25.288], [4.412, 2.318, 18.11], [6.175, 8.084, 21.141], [4.275, 8.693, 18.111], [6.234, 2.677, 21.131], [0.423, 2.23, 17.366], [4.669, 6.59, 21.111], [9.692, 2.628, 21.177], [9.69, 5.36, 23.479], [0.938, 4.241, 23.765], [2.693, 0.105, 23.476], [2.691, 5.352, 23.47], [1.924, 7.008, 16.786], [9.693, 0.11, 23.468], [9.677, 1.244, 19.657], [0.962, 5.308, 19.971], [6.193, 6.828, 24.861], [0.941, 0.427, 25.289], [1.004, 6.787, 21.451], [8.051, 0.085, 20.093], [0.938, 2.869, 25.239], [6.257, 4.138, 19.692], [0.998, 9.286, 21.644], [4.438, 2.87, 25.243], [7.998, 5.314, 19.826], [2.69, 2.826, 23.283], [4.096, 4.93, 17.826], [9.84, 3.932, 17.323], [7.94, 5.68, 25.295], [4.385, 9.088, 21.603], [6.323, 9.478, 19.69], [9.771, 6.418, 19.723], [0.438, 9.534, 17.078], [9.691, 8.083, 23.282], [6.192, 8.082, 23.278], [2.65, 8.021, 21.074], [9.692, 6.83, 24.867], [4.442, 5.679, 25.284], [4.506, 1.418, 20.808], [9.693, 2.834, 23.281], [7.998, 4.023, 21.565], [2.693, 6.825, 24.858], [2.692, 8.078, 23.274], [9.694, 1.577, 24.863], [6.194, 0.109, 23.471], [6.193, 1.575, 24.866], [2.758, 2.527, 21.182], [8.106, 8.64, 17.676], [7.943, 0.427, 25.289], [0.942, 9.492, 23.76], [2.692, 1.575, 24.867], [9.686, 7.806, 21.192], [4.464, 3.871, 21.607], [7.942, 8.122, 25.234], [0.809, 0.032, 20.012], [4.441, 8.12, 25.232], [7.944, 2.869, 25.236], [4.442, 4.237, 23.764], [6.193, 5.356, 23.473], [7.942, 4.244, 23.766], [0.847, 4.012, 21.577], [9.932, 10.064, 14.41], [0.972, 1.459, 21.487], [0.944, 8.12, 25.233], [4.443, 9.491, 23.76], [7.949, 1.463, 21.56], [7.148, 6.766, 17.03], [0.944, 5.679, 25.29], [2.665, 3.052, 13.505], [6.187, 2.83, 23.285], [9.563, 3.874, 19.499], [4.45, 5.364, 19.547], [2.378, 2.649, 17.636], [8.421, 5.383, 17.706], [6.376, 6.635, 18.922], [6.799, 2.97, 16.682], [4.087, 8.351, 15.454], [0.856, 6.523, 15.094], [2.276, 1.44, 19.354], [0.193, 6.464, 13.149], [5.464, 9.822, 13.791], [1.519, 8.579, 14.731], [2.516, 5.634, 14.193], [8.843, 2.927, 15.362], [2.64, 6.53, 19.584], [9.44, 7.399, 15.811], [2.688, 8.89, 17.032], [4.931, 0.461, 18.791], [2.652, 3.931, 19.753], [3.016, 0.319, 17.101], [6.682, 1.508, 19.406], [8.387, 0.796, 16.79], [7.801, 6.782, 21.22], [9.101, 9.384, 16.223], [6.187, 5.264, 16.228], [9.671, 9.253, 19.812], [2.467, 3.413, 16.031], [-0.086, 4.895, 15.524], [9.581, 2.883, 14.179], [5.974, 3.943, 16.103]]}, "run_times": ["melt and quench of 2 cells with the learned potential PET-MAD, 64 runs (173 atoms): 2,401 to 6,276 s each on 4 vCPUs (AMD EPYC, Intel Xeon).", "r²SCAN relaxation, 126 runs (173 atoms): 574 to 7,458 s each on 16 vCPUs (AMD EPYC, Intel Xeon).", "HSE06 single point, 4 runs (173 atoms): 693 to 2,666 s each on 16 vCPUs (AMD EPYC, Intel Xeon)."]}